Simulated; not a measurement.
{"material": "amorphous Mg₀.₆Hf₀.₄O₁.₄ on monolayer WS₂", "family": "amorphous insulators on monolayer channels", "design": {"channel": "WS2", "host": "Mg", "guest": "Hf", "share": 0.4, "nitrogen": 0}, "what": "one periodic stack of amorphous Mg₀.₆Hf₀.₄O₁.₄ and monolayer WS₂, with two interfaces", "formula": "Hf21Mg31W12H8O77S24", "method": "A stack is periodic, with one perfect trigonal prismatic sheet of 12 formula units between the two faces of a film of the insulator. The film was melted and quenched alone by the learned potential PET-MAD, with every mass set to 25 u, and four hydrogens on each face, which extra anions balance (two H₂O in an oxide). Restraints kept it within 21 Å, the anions apart, and each hydrogen on an anion near its face. That potential, with D3's dispersion, laid the sheet on the film and set the stack's height. Then r²SCAN+rVV10 relaxed its atoms for up to about eight steps at Γ, and r²SCAN at one other k-point lined up the sheet and the film's middle by the potentials at their atoms. The insulator's edges are medians over 6 cells of the glass alone, which PET-MAD quenched and r²SCAN relaxed. They are from PBE0 with 1/ε∞ of exact exchange, in one snapshot of PET-MAD's zero-point and 300 K vibrations. The sheet is cut from the 2H crystal, as r²SCAN+rVV10 relaxes that. Its edges are the free sheet's in HSE06, each moved as spin–orbit coupling moves r²SCAN's. The code is our DFT code, but for the crystal, the spin–orbit shifts and the glass's ε∞, which are VASP's.", "check_against_measurements": {"summary": "This method failed its check, against 20 barriers for holes by photoemission on MoS₂ and WS₂ of one or more layers. A change of insulator was 1.31 eV off (root mean square), where 0.5 was allowed and predicting no change gives 1.28. The values were 1.0 eV off, and the worst, one each of TiO₂ and ZnO, 2.5 eV. Three changes of channel on silica were 0.95 eV off, against 0.57. Six conduction edges by internal photoemission were from 0.4 eV too low to 1.4 eV too high. These figures are from before hydrogen was tethered to the anions in the melt. The channel's gap, which the barrier for electrons subtracts, is unchecked, as are the density, the permittivity and the bonds.", "properties": {}}, "caveats": ["The barriers rest on the dipoles of the film's faces, which the potential and the assumed amount of hydrogen set, and the standard errors leave that out. The potential feels no long-range field, and nothing keeps a film unpolarised. So a stack's barriers are for the film's middle, between faces whose own can differ by 2 eV. An insulator that is grown on a sheet may meet it quite differently, and its screening of the sheet's gap isn't included.", "A stack has a gap if r²SCAN gives it over 0.3 eV at its one k-point. The others are averaged in, and the mean is unsound if they are the majority.", "By our own rule, a cell is partly crystallised if its cations' strongest Bragg peak is over half a perfect crystal's. Glassy ones have 0.15 to 0.4 of it, and some lie between.", "The hybrid's gaps of these glasses can miss those of real films by about 2 eV either way. Silica's is 9.9 eV against a measured 8.9 (Afanas'ev and Stesmans, 2000).", "The quick quench leaves defects in some films, such as molecules of water, or silicon with under four anions."], "this_stack": {"electron_barrier_ev": 3.071, "hole_barrier_ev": 1.051, "r2scan_gap_at_one_k_point_ev": 1.999}, "mean_of_all_stacks": {"electron_barrier_ev": 2.635, "hole_barrier_ev": 1.485, "percent_with_a_gap": 100.0}, "partly_crystallised": false, "strongest_bragg_peak_of_the_cations": 0.337, "closest_pair_across_without_hydrogen": {"atoms": "S–O", "angstrom": 3.0}, "hydrogens_on_no_anion": 0, "oxygens_with_two_or_more_hydrogens": 0, "quench_ps": 15.0, "structure_from_learned_potential": {"lattice_angstrom": [[10.97, 0.0, 0.0], [-5.485, 9.5, 0.0], [0.0, 0.0, 24.846]], "sites_fractional": [["W", 0.1514, 0.6655, 0.06], ["S", 0.8184, 0.3333, 0.9978], ["S", 0.8194, 0.3332, 0.1231], ["W", 0.3181, 0.9993, 0.0605], ["S", 0.9839, 0.6657, 0.9979], ["S", 0.9852, 0.6682, 0.1225], ["W", 0.1516, 0.1661, 0.0595], ["S", 0.8182, 0.8326, 0.9965], ["S", 0.8179, 0.8332, 0.1226], ["W", 0.3186, 0.4992, 0.0594], ["S", 0.9852, 0.1665, 0.9966], ["S", 0.9851, 0.1663, 0.1224], ["W", 0.4859, 0.8326, 0.0599], ["S", 0.1514, 0.4997, 0.9969], ["S", 0.1523, 0.4988, 0.1221], ["W", 0.4846, 0.3328, 0.0602], ["S", 0.1531, 0.9993, 0.9969], ["S", 0.151, 0.0002, 0.1227], ["W", 0.6517, 0.6662, 0.0597], ["S", 0.3191, 0.3325, 0.9967], ["S", 0.3172, 0.3328, 0.1223], ["W", 0.8187, 0.9994, 0.0596], ["S", 0.4853, 0.6667, 0.9966], ["S", 0.485, 0.6655, 0.1224], ["W", 0.6519, 0.1663, 0.0604], ["S", 0.3189, 0.8334, 0.9977], ["S", 0.3181, 0.8309, 0.1226], ["W", 0.818, 0.4993, 0.0607], ["S", 0.4846, 0.1656, 0.9978], ["S", 0.4853, 0.1669, 0.1233], ["W", 0.9848, 0.8339, 0.0598], ["S", 0.6518, 0.4985, 0.9974], ["S", 0.6513, 0.5001, 0.1229], ["W", 0.9854, 0.3325, 0.0598], ["S", 0.6514, 0.0002, 0.9971], ["S", 0.6528, 0.0, 0.1225], ["O", 0.1287, 0.7803, 0.7782], ["O", 0.3542, 0.2629, 0.6938], ["O", 0.2614, 0.7593, 0.3114], ["O", 0.3144, 0.9662, 0.2335], ["O", 0.2561, 0.6054, 0.7969], ["Mg", 0.6625, 0.2669, 0.6], ["Mg", 0.8031, 0.9255, 0.8036], ["Mg", 0.6195, 0.6023, 0.7897], ["O", 0.6861, 0.6556, 0.3006], ["O", 0.8417, 0.4425, 0.4695], ["Hf", 0.0146, 0.4379, 0.4193], ["O", 0.4202, 0.5164, 0.3467], ["O", 0.9256, 0.6949, 0.6999], ["O", 0.5467, 0.8924, 0.7354], ["O", 0.9428, 0.3931, 0.825], ["O", 0.8413, 0.9364, 0.3207], ["Mg", 0.105, 0.6982, 0.7017], ["Mg", 0.1513, 0.1748, 0.6999], ["Mg", 0.1617, 0.7618, 0.2453], ["O", 0.8981, 0.4673, 0.36], ["O", 0.2946, 0.3795, 0.4655], ["O", 0.1109, 0.6421, 0.6065], ["O", 0.8541, 0.6741, 0.5066], ["O", 0.6101, 0.3815, 0.6528], ["Mg", 0.1419, 0.1323, 0.5644], ["O", 0.781, 0.9562, 0.6708], ["Hf", 0.4244, 0.1566, 0.3838], ["O", 0.9544, 0.8086, 0.5977], ["O", 0.9322, 0.8849, 0.8407], ["Hf", 0.5963, 0.7533, 0.6902], ["Mg", 0.7049, 0.0825, 0.7158], ["O", 0.6466, 0.289, 0.8829], ["Mg", 0.9379, 0.7686, 0.78], ["O", 0.7269, 0.1373, 0.5593], ["O", 0.7292, 0.2733, 0.7511], ["O", 0.9378, 0.7506, 0.4002], ["Hf", 0.5586, 0.9186, 0.4203], ["Mg", 0.2013, 0.4084, 0.532], ["O", 0.4571, 0.3596, 0.2378], ["Mg", 0.9052, 0.5372, 0.2824], ["O", 0.6013, 0.1368, 0.4117], ["O", 0.708, 0.3995, 0.2795], ["Hf", 0.8909, 0.0898, 0.3715], ["Hf", 0.2653, 0.5172, 0.7196], ["Mg", 0.4446, 0.4098, 0.63], ["Mg", 0.5662, 0.9304, 0.5592], ["O", 0.8347, 0.0994, 0.7754], ["Hf", 0.0862, 0.6101, 0.8214], ["Hf", 0.9182, 0.8745, 0.6749], ["O", 0.5418, 0.873, 0.3432], ["Mg", 0.184, 0.1778, 0.4473], ["O", 0.4292, 0.5736, 0.6563], ["Mg", 0.2785, 0.7114, 0.4832], ["O", 0.4153, 0.7112, 0.4269], ["O", 0.9009, 0.2296, 0.4414], ["O", 0.4712, 0.6124, 0.7523], ["Mg", 0.4047, 0.0696, 0.5116], ["O", 0.1533, 0.6817, 0.893], ["Hf", 0.8682, 0.1092, 0.6092], ["Hf", 0.4188, 0.9298, 0.6785], ["Mg", 0.4503, 0.9243, 0.287], ["O", 0.1507, 0.6591, 0.4172], ["O", 0.8497, 0.4545, 0.5976], ["O", 0.7556, 0.912, 0.5513], ["Mg", 0.3944, 0.1645, 0.2611], ["Hf", 0.7165, 0.2795, 0.3384], ["Hf", 0.9473, 0.2979, 0.7559], ["O", 0.0443, 0.5014, 0.7219], ["Mg", 0.4367, 0.5482, 0.4275], ["Mg", 0.2147, 0.9681, 0.7487], ["O", 0.5939, 0.4115, 0.7787], ["O", 0.0369, 0.0733, 0.635], ["O", 0.257, 0.964, 0.3875], ["Mg", 0.4519, 0.754, 0.7956], ["O", 0.5402, 0.848, 0.2396], ["Mg", 0.8853, 0.0716, 0.4943], ["O", 0.5289, 0.8305, 0.6301], ["O", 0.1811, 0.4563, 0.639], ["Hf", 0.9655, 0.5664, 0.5321], ["Mg", 0.6495, 0.8181, 0.2945], ["O", 0.0426, 0.5652, 0.2291], ["O", 0.0415, 0.0292, 0.4902], ["Mg", 0.7856, 0.5558, 0.6516], ["Hf", 0.527, 0.2589, 0.7175], ["O", 0.2573, 0.0449, 0.5597], ["Hf", 0.32, 0.6577, 0.6109], ["O", 0.5875, 0.532, 0.4573], ["O", 0.5683, 0.2589, 0.5289], ["Hf", 0.1233, 0.7734, 0.3649], ["O", 0.752, 0.9588, 0.4321], ["O", 0.8337, 0.1951, 0.3243], ["Mg", 0.013, 0.8449, 0.4725], ["O", 0.6047, 0.3732, 0.3768], ["O", 0.1372, 0.3157, 0.744], ["O", 0.2967, 0.7131, 0.6942], ["Hf", 0.7505, 0.725, 0.5608], ["O", 0.3629, 0.8792, 0.5948], ["O", 0.6132, 0.7694, 0.8395], ["Mg", 0.9977, 0.441, 0.6423], ["Hf", 0.4712, 0.3773, 0.5096], ["O", 0.874, 0.5924, 0.8218], ["O", 0.0135, 0.2163, 0.553], ["O", 0.7212, 0.701, 0.6433], ["Hf", 0.1674, 0.8599, 0.5911], ["O", 0.3535, 0.2428, 0.3277], ["O", 0.7591, 0.7748, 0.7479], ["O", 0.1276, 0.7708, 0.5131], ["O", 0.5124, 0.1231, 0.311], ["O", 0.0089, 0.7437, 0.2941], ["O", 0.4128, 0.0555, 0.743], ["O", 0.2116, 0.8989, 0.6725], ["O", 0.1526, 0.4455, 0.367], ["O", 0.5809, 0.1229, 0.6612], ["O", 0.092, 0.1591, 0.3789], ["O", 0.0507, 0.9843, 0.7361], ["Mg", 0.3179, 0.6411, 0.3544], ["Hf", 0.5529, 0.4558, 0.3117], ["O", 0.4641, 0.9315, 0.4911], ["Mg", 0.2368, 0.3334, 0.3477], ["O", 0.3493, 0.6258, 0.5374], ["Mg", 0.7207, 0.2373, 0.4846], ["O", 0.088, 0.4943, 0.5007], ["Mg", 0.8722, 0.783, 0.3291], ["Hf", 0.7457, 0.3872, 0.8179], ["O", 0.8859, 0.24, 0.6696], ["O", 0.3162, 0.3247, 0.5668], ["O", 0.3697, 0.1868, 0.4571], ["O", 0.5865, 0.5305, 0.5658], ["Mg", 0.7694, 0.5576, 0.4339], ["H", 0.0574, 0.5011, 0.2079], ["H", 0.5475, 0.844, 0.2014], ["H", 0.5113, 0.4028, 0.2058], ["H", 0.3377, 0.9725, 0.1957], ["H", 0.6807, 0.2704, 0.9157], ["H", 0.9293, 0.8574, 0.8774], ["H", 0.6131, 0.7691, 0.8782], ["H", 0.1059, 0.7034, 0.9206]]}, "structure_after_r2scan": {"lattice_angstrom": [[10.97, 0.0, 0.0], [-5.485, 9.5, 0.0], [0.0, 0.0, 24.846]], "sites_fractional": [["W", 0.1443, 0.674, 0.0532], ["S", 0.8132, 0.3421, 0.9907], ["S", 0.8124, 0.3417, 0.1171], ["W", 0.3116, 0.0078, 0.0541], ["S", 0.9772, 0.6742, 0.9905], ["S", 0.9783, 0.6757, 0.1165], ["W", 0.1452, 0.1747, 0.0531], ["S", 0.8117, 0.8413, 0.9899], ["S", 0.8114, 0.8414, 0.1165], ["W", 0.3117, 0.5077, 0.0528], ["S", 0.9787, 0.1751, 0.99], ["S", 0.9786, 0.1742, 0.1165], ["W", 0.4792, 0.8415, 0.0533], ["S", 0.1444, 0.5078, 0.99], ["S", 0.1462, 0.5078, 0.1161], ["W", 0.4781, 0.3413, 0.0535], ["S", 0.1458, 0.0076, 0.9903], ["S", 0.1441, 0.0081, 0.1167], ["W", 0.6453, 0.6745, 0.0532], ["S", 0.3119, 0.341, 0.9898], ["S", 0.311, 0.3415, 0.1163], ["W", 0.8121, 0.0083, 0.0531], ["S", 0.479, 0.6751, 0.9898], ["S", 0.4785, 0.6738, 0.1161], ["W", 0.6458, 0.1755, 0.0536], ["S", 0.3121, 0.8419, 0.9908], ["S", 0.3116, 0.8391, 0.1164], ["W", 0.8117, 0.5078, 0.0538], ["S", 0.4773, 0.1737, 0.991], ["S", 0.4791, 0.1753, 0.117], ["W", 0.978, 0.8414, 0.0533], ["S", 0.6452, 0.5072, 0.9902], ["S", 0.645, 0.5082, 0.1167], ["W", 0.9788, 0.3412, 0.0536], ["S", 0.6453, 0.0089, 0.99], ["S", 0.646, 0.0086, 0.1163], ["O", 0.1307, 0.7773, 0.7791], ["O", 0.3545, 0.2556, 0.6958], ["O", 0.2615, 0.7576, 0.3121], ["O", 0.31, 0.9667, 0.2329], ["O", 0.2599, 0.6024, 0.8007], ["Mg", 0.6646, 0.2644, 0.6025], ["Mg", 0.8108, 0.9221, 0.8049], ["Mg", 0.6233, 0.5974, 0.7915], ["O", 0.688, 0.6531, 0.3023], ["O", 0.8447, 0.4416, 0.4706], ["Hf", 0.0159, 0.4372, 0.4211], ["O", 0.4229, 0.5164, 0.3486], ["O", 0.9283, 0.6925, 0.7006], ["O", 0.5502, 0.8893, 0.7378], ["O", 0.9449, 0.3897, 0.8276], ["O", 0.8403, 0.9351, 0.3229], ["Mg", 0.1078, 0.6964, 0.7024], ["Mg", 0.1522, 0.1721, 0.7027], ["Mg", 0.1612, 0.7651, 0.2485], ["O", 0.8999, 0.4661, 0.3607], ["O", 0.2965, 0.3773, 0.466], ["O", 0.1126, 0.6394, 0.6092], ["O", 0.8569, 0.6713, 0.5087], ["O", 0.613, 0.3783, 0.6558], ["Mg", 0.1448, 0.1311, 0.5671], ["O", 0.7834, 0.9547, 0.673], ["Hf", 0.4291, 0.1568, 0.3866], ["O", 0.9567, 0.8062, 0.5988], ["O", 0.9363, 0.8771, 0.8438], ["Hf", 0.5992, 0.7501, 0.6922], ["Mg", 0.7088, 0.0781, 0.7179], ["O", 0.652, 0.2842, 0.8871], ["Mg", 0.94, 0.7639, 0.78], ["O", 0.7292, 0.1355, 0.562], ["O", 0.7314, 0.2692, 0.7541], ["O", 0.9416, 0.7509, 0.4027], ["Hf", 0.5597, 0.9172, 0.4224], ["Mg", 0.2028, 0.406, 0.5332], ["O", 0.4571, 0.3546, 0.2386], ["Mg", 0.9043, 0.5392, 0.2837], ["O", 0.6052, 0.1365, 0.4123], ["O", 0.7082, 0.3972, 0.28], ["Hf", 0.8918, 0.0898, 0.3735], ["Hf", 0.2694, 0.515, 0.7222], ["Mg", 0.447, 0.4063, 0.6321], ["Mg", 0.5682, 0.9285, 0.5618], ["O", 0.8386, 0.0959, 0.778], ["Hf", 0.087, 0.6057, 0.8203], ["Hf", 0.921, 0.8729, 0.6764], ["O", 0.5395, 0.8686, 0.3453], ["Mg", 0.1848, 0.1742, 0.4493], ["O", 0.4314, 0.5697, 0.6588], ["Mg", 0.2805, 0.7094, 0.4856], ["O", 0.4176, 0.7102, 0.4296], ["O", 0.9037, 0.2282, 0.4426], ["O", 0.4747, 0.6091, 0.7549], ["Mg", 0.4062, 0.0678, 0.5145], ["O", 0.1468, 0.6908, 0.8926], ["Hf", 0.8708, 0.1078, 0.6116], ["Hf", 0.4216, 0.9266, 0.6812], ["Mg", 0.4517, 0.923, 0.2895], ["O", 0.1543, 0.6584, 0.4183], ["O", 0.8521, 0.4507, 0.5992], ["O", 0.7588, 0.9101, 0.5538], ["Mg", 0.3907, 0.1609, 0.2651], ["Hf", 0.7186, 0.2783, 0.3394], ["Hf", 0.9499, 0.2942, 0.7582], ["O", 0.0462, 0.5011, 0.7266], ["Mg", 0.4406, 0.5483, 0.4296], ["Mg", 0.2172, 0.9667, 0.7504], ["O", 0.5937, 0.4045, 0.7817], ["O", 0.0392, 0.0707, 0.6373], ["O", 0.2649, 0.9617, 0.3891], ["Mg", 0.4567, 0.7515, 0.7979], ["O", 0.5433, 0.85, 0.2407], ["Mg", 0.8872, 0.0695, 0.4965], ["O", 0.5306, 0.8272, 0.6325], ["O", 0.1828, 0.4539, 0.6427], ["Hf", 0.9682, 0.5641, 0.5344], ["Mg", 0.6483, 0.8148, 0.2972], ["O", 0.0383, 0.5728, 0.2259], ["O", 0.0431, 0.0267, 0.4923], ["Mg", 0.787, 0.5535, 0.6527], ["Hf", 0.5284, 0.2542, 0.7199], ["O", 0.2588, 0.0425, 0.5622], ["Hf", 0.322, 0.6546, 0.6134], ["O", 0.5912, 0.533, 0.4598], ["O", 0.5709, 0.2577, 0.5308], ["Hf", 0.125, 0.7732, 0.3673], ["O", 0.7522, 0.9569, 0.4339], ["O", 0.8342, 0.1928, 0.325], ["Mg", 0.0164, 0.843, 0.4758], ["O", 0.6072, 0.3731, 0.378], ["O", 0.1404, 0.3139, 0.7472], ["O", 0.2988, 0.71, 0.6968], ["Hf", 0.753, 0.7232, 0.5624], ["O", 0.365, 0.8756, 0.5969], ["O", 0.6193, 0.7676, 0.8417], ["Mg", 0.9997, 0.4391, 0.6454], ["Hf", 0.4746, 0.3766, 0.5119], ["O", 0.872, 0.5872, 0.8217], ["O", 0.0162, 0.2146, 0.5552], ["O", 0.7241, 0.6999, 0.6448], ["Hf", 0.1702, 0.8578, 0.5937], ["O", 0.3543, 0.242, 0.331], ["O", 0.7615, 0.7705, 0.7495], ["O", 0.1311, 0.7685, 0.5154], ["O", 0.5126, 0.1211, 0.3118], ["O", 0.0094, 0.7456, 0.2963], ["O", 0.416, 0.0511, 0.7466], ["O", 0.2146, 0.898, 0.6746], ["O", 0.1523, 0.4441, 0.3677], ["O", 0.5833, 0.1202, 0.6639], ["O", 0.0921, 0.1555, 0.3808], ["O", 0.0502, 0.98, 0.7392], ["Mg", 0.3185, 0.6408, 0.3571], ["Hf", 0.5537, 0.4536, 0.3136], ["O", 0.4685, 0.9324, 0.4931], ["Mg", 0.239, 0.3331, 0.3522], ["O", 0.3498, 0.6216, 0.5398], ["Mg", 0.7229, 0.2368, 0.4869], ["O", 0.0901, 0.4926, 0.5019], ["Mg", 0.8726, 0.783, 0.3322], ["Hf", 0.7477, 0.3817, 0.8199], ["O", 0.8895, 0.2383, 0.6728], ["O", 0.3193, 0.3231, 0.5681], ["O", 0.3717, 0.1844, 0.4592], ["O", 0.5916, 0.5268, 0.5684], ["Mg", 0.7726, 0.5584, 0.4366], ["H", 0.0617, 0.506, 0.2117], ["H", 0.5529, 0.8497, 0.2024], ["H", 0.5219, 0.3939, 0.209], ["H", 0.3359, 0.976, 0.1954], ["H", 0.6269, 0.1905, 0.8978], ["H", 0.9124, 0.8259, 0.8771], ["H", 0.6202, 0.7688, 0.8804], ["H", 0.1305, 0.7673, 0.9005]]}, "definitions": "The barrier for holes is the channel's valence edge less the insulator's, and that for electrons is the insulator's conduction edge less the channel's. By our own rule, the glass's valence edge passes over one filled level for every 20 anions, which in oxides usually puts it 0.2 to 0.7 eV under the highest, and with nitrogen can put it further. Its conduction edge passes over up to as many empty levels that are spread over fewer than ten atoms.", "run_times": ["r²SCAN and HSE06 on the channel in our DFT code, 2 runs (3 to 12 atoms): 22 to 28 s each on 16 vCPUs (AMD EPYC, Intel Xeon).", "melt, quench and vibrations of the glass with PET-MAD, 6 runs (113 atoms): 3,678 to 3,972 s each on 4 vCPUs (AMD EPYC).", "r²SCAN relaxation of the glass in our DFT code, 6 runs (113 atoms): 161 to 482 s each on 16 vCPUs (AMD EPYC, Intel Xeon).", "levels of the glass in our DFT code, once with HSE06 and twice with dielectric-dependent PBE0, 6 runs (113 atoms): 420 to 601 s each on 16 vCPUs (AMD EPYC).", "melt and quench of the film with PET-MAD, 16 runs (137 atoms): 1,039 to 3,076 s each on 4 vCPUs (AMD EPYC, Intel Xeon).", "relaxation of the sheet on the film with PET-MAD and D3, 16 runs (173 atoms): 368 to 714 s each on 4 vCPUs (AMD EPYC).", "r²SCAN+rVV10 relaxation of the stack in our DFT code, 16 runs (173 atoms): 63 to 278 s each on 16 vCPUs (AMD EPYC, Intel Xeon)."]}